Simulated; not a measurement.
{"material": "amorphous SiO₂/largely crystalline HfO₂ with an oxide layer of 75% Zr and 25% Pr", "family": "dipole layers between amorphous silica and largely crystalline hafnia", "design": {"dopant": "Pr", "codopant": "Zr", "share": 75}, "added_cations_1e14_per_cm2": {"Pr": 1.81, "Zr": 5.44}, "method": "Learned potentials made this structure. NEP89 quenched the two films, and PET-MAD relaxed them, and then, with every mass set to 25 u, melted the middle of the stack at 5000 K, held it at 3200 K for 4.5 ps, cooled it to 1400 K in 9 ps and then to 100 K, and relaxed it. r²SCAN in our DFT code at 500 eV (PAW, Γ point, dipole correction) then relaxed it for up to 12 steps, towards 0.12 eV/Å. Atoms tagged 0 stayed where the potentials put them, and those tagged 2 moved as one body. The undoped stacks' and crystalline oxides' values were calculated beforehand in our DFT code, with the same PAW files. A threshold shift is the vacuum step of a blank, which is the same stack with a layer of HfO₂, less this stack's. The learned potential is poor for open 4f shells, so it melted La in place of Pr, and only the DFT relaxation tells the two apart. There Pr is trivalent, with its 4f electrons held in the core, so their levels are left out of the gap.", "check_against_measurements": "This method missed its check: for six elements, differences between mean shifts were 0.32 V off, where 0.25 was allowed and predicting no change gives 0.44. That supports a large change's direction, and not its size. The other quantities are unchecked. No measured shift was compared for Pr. No measured shift was compared for Zr.", "limits": "There is no silicon channel, gate metal or fixed charge, and the layer was put at the interface by hand. The potentials have no explicit long-range electrostatics. PET-MAD's energies favour large dipoles more than r²SCAN's do, so it probably exaggerates differences between layers. The slab's free faces can set its gap. The melt's height is fixed by an assumed volume for each oxide, which the added thickness mostly repeats.", "note": "This is one small glass. Its step scatters from glass to glass by 0.6 to 1.2 V, depending on the layer, so only the mean of many is a prediction. A state's shares are as our DFT code divides it among the atoms, and another division would give other shares.", "caution": "Some of these results are doubtful; see the notes after them.", "zero_of_the_shifts": "The blank only adds HfO₂ to HfO₂, which should shift nothing, yet its vacuum step lies 0.26 ± 0.05 V from that of the stack with no layer, for an unknown cause. So the zero of these shifts is unsure by about that much, and those from the blank were mostly more negative than the measured ones.", "threshold_shift_of_all_cells_V": {"mean": -0.261, "standard_error": 0.068, "cells": 128, "mean_from_the_stack_with_no_layer": 0.004}, "r2SCAN": {"vacuum_step_hafnia_less_silica_eV": -1.367, "slab_gap_eV": 4.061, "highest_filled_state_shares": {"O": 0.92, "Si": 0.03, "Hf": 0.0, "Pr": 0.03, "Zr": 0.01}, "lowest_empty_state_shares": {"O": 0.31, "Si": 0.03, "Hf": 0.04, "Pr": 0.01, "Zr": 0.61}, "threshold_shift_V": -0.153, "largest_force_left_eV_per_angstrom": 0.51, "dopants": {"Pr": {"effective_coordination_number": 6.04, "oxygen_bond_angstrom": 2.437, "share_of_its_oxygens_on_Si": 0.73, "share_of_its_oxygens_on_Hf": 0.36}, "Zr": {"effective_coordination_number": 5.3, "oxygen_bond_angstrom": 2.088, "share_of_its_oxygens_on_Si": 0.31, "share_of_its_oxygens_on_Hf": 0.59}}, "Si_O_Si_bridges": 41, "oxygens_on_one_Si": 14, "O_O_bonds": 0}, "structure_from_the_learned_potentials": {"cell_angstrom": [10.5, 10.5, 29.0], "elements": "O Si O Si O O O Si O O Si Si O O Si Si O Si O Si O O O O O O Si O O Si Si O Si O O O O O O O O O Si O Si Si Si Si O O O O O O O O Si Si O O O O Si Si O O Si O O O O Si O O Hf O Hf O O O O O O O Hf Hf O Hf O O O O O O O O O O O Hf O Hf O O O Hf Hf O Hf O Hf O O O O Hf O O O O O Hf Hf Hf O Hf O Hf O O O O O Hf Hf O Hf Hf Hf O Hf O Hf O Pr O O O O Zr Zr O O Pr Zr Zr O O O O O O O Zr O Zr O", "tags": "10011010111001110001011000111001110010000001100101111000100010110011111012112111111111122212211122222221211122212221212122211111222121122221112211111111111111111111111", "positions_angstrom": [[4.963, 0.861, 12.234], [8.084, 5.656, 6.536], [2.458, 1.23, 7.732], [2.275, 2.597, 14.027], [4.18, 5.995, 9.802], [4.621, 7.228, 5.441], [2.311, 2.873, 9.859], [8.967, 0.831, 7.12], [3.654, 9.584, 13.674], [5.101, 8.259, 10.309], [1.397, 2.134, 11.007], [7.81, 8.662, 6.737], [7.625, 8.585, 8.37], [8.388, 7.242, 10.486], [3.964, 7.217, 10.82], [6.323, 9.012, 9.45], [8.011, 5.58, 8.164], [2.859, 3.557, 5.703], [8.404, 7.239, 6.209], [8.421, 8.692, 11.26], [5.014, 1.647, 7.179], [9.213, 0.993, 14.034], [7.453, 1.49, 11.974], [6.356, 9.006, 6.105], [0.539, 3.223, 7.9], [4.599, 8.04, 7.904], [5.958, 1.969, 11.46], [9.1, 4.869, 10.591], [4.718, 6.314, 15.066], [5.016, 5.669, 5.855], [3.93, 6.607, 8.33], [8.744, 3.495, 12.948], [1.292, 7.418, 9.193], [10.499, 2.889, 11.134], [9.648, 1.973, 6.171], [4.716, 5.544, 7.433], [1.144, 0.651, 10.426], [10.43, 6.488, 8.888], [6.643, 5.344, 5.771], [5.637, 10.237, 8.694], [2.336, 6.854, 8.088], [2.965, 3.714, 7.314], [6.07, 1.26, 8.326], [4.031, 7.011, 12.395], [4.489, 0.491, 13.749], [10.417, 3.417, 6.382], [4.815, 8.59, 6.375], [8.148, 2.027, 13.341], [9.85, 0.458, 8.415], [9.683, 9.545, 10.743], [8.317, 8.62, 12.882], [2.627, 4.179, 14.187], [2.287, 7.513, 10.607], [3.967, 4.629, 5.108], [7.546, 1.38, 7.678], [0.984, 8.976, 8.98], [8.529, 6.158, 15.549], [3.644, 0.997, 6.59], [3.87, 9.921, 6.16], [9.304, 4.615, 6.151], [2.047, 2.128, 12.48], [1.226, 3.705, 5.399], [8.944, 6.054, 9.498], [9.78, 4.132, 11.878], [8.76, 9.914, 6.332], [3.258, 1.998, 5.343], [0.125, 10.193, 9.616], [5.549, 3.408, 12.029], [5.948, 1.972, 9.8], [7.137, 9.508, 10.74], [0.71, 10.002, 15.245], [2.073, 2.758, 8.267], [0.968, 2.481, 15.039], [3.259, 9.164, 22.07], [10.189, 1.07, 15.943], [10.324, 7.913, 18.244], [1.506, 8.05, 22.356], [1.501, 7.862, 20.258], [3.239, 2.864, 18.367], [9.948, 4.853, 18.868], [1.423, 0.074, 20.093], [9.877, 6.875, 14.861], [5.012, 2.568, 20.194], [7.313, 5.93, 14.515], [3.244, 1.304, 19.752], [3.383, 6.446, 19.77], [4.904, 7.86, 20.144], [10.257, 0.137, 23.459], [8.506, 4.235, 23.885], [5.005, 4.234, 23.892], [3.141, 10.407, 18.212], [8.508, 1.429, 23.834], [1.509, 9.489, 23.882], [8.464, 10.439, 19.504], [6.759, 2.518, 18.309], [3.985, 5.476, 17.921], [10.256, 9.165, 22.069], [8.506, 9.487, 23.884], [5.006, 6.677, 23.835], [3.258, 5.384, 23.461], [10.254, 1.387, 21.874], [3.259, 0.134, 23.461], [1.504, 6.678, 23.827], [10.474, 10.488, 17.892], [1.503, 1.43, 23.831], [10.227, 1.246, 19.661], [1.454, 3.903, 18.399], [0.01, 2.513, 17.931], [6.757, 0.135, 23.461], [3.259, 3.915, 22.07], [8.505, 2.799, 22.359], [8.6, 2.521, 20.083], [6.753, 3.916, 22.071], [3.258, 1.388, 21.879], [5.007, 9.486, 23.888], [4.899, 9.203, 18.38], [6.751, 6.638, 21.879], [6.738, 8.21, 18.538], [6.754, 9.166, 22.069], [1.42, 2.576, 20.18], [10.256, 6.637, 21.874], [8.505, 8.05, 22.358], [6.755, 5.384, 23.463], [1.475, 9.237, 18.64], [5.042, 5.281, 20.102], [10.391, 6.559, 19.779], [2.95, 7.801, 18.223], [6.663, 6.599, 19.753], [1.51, 4.236, 23.884], [3.258, 6.638, 21.877], [5.01, 1.428, 23.837], [4.654, 8.373, 16.524], [8.508, 6.676, 23.828], [6.471, 1.623, 16.238], [5.147, 3.855, 18.517], [10.258, 3.913, 22.069], [5.007, 8.048, 22.36], [1.508, 2.799, 22.357], [10.258, 5.384, 23.458], [1.708, 5.339, 19.784], [6.768, 1.085, 19.722], [8.54, 7.321, 20.214], [5.006, 2.798, 22.361], [6.755, 1.39, 21.877], [6.195, 8.123, 14.869], [8.444, 2.034, 16.578], [1.617, 5.098, 16.745], [5.001, 0.077, 19.967], [7.07, 5.047, 18.497], [3.387, 6.667, 16.419], [8.571, 3.664, 17.95], [0.258, 4.992, 12.853], [6.288, 0.101, 17.708], [5.434, 4.299, 14.09], [8.567, 8.995, 17.835], [0.813, 5.152, 14.827], [0.68, 8.572, 12.841], [9.211, 4.785, 16.147], [5.661, 0.189, 14.856], [5.376, 3.283, 16.423], [7.971, 7.31, 16.552], [2.023, 6.89, 14.806], [3.6, 1.713, 14.417], [9.846, 8.94, 14.257], [8.675, 9.768, 16.001], [2.477, 8.072, 13.242], [6.972, 2.429, 14.406]]}, "structure_after_r2SCAN": {"cell_angstrom": [10.5, 10.5, 29.0], "elements": "O Si O Si O O O Si O O Si Si O O Si Si O Si O Si O O O O O O Si O O Si Si O Si O O O O O O O O O Si O Si Si Si Si O O O O O O O O Si Si O O O O Si Si O O Si O O O O Si O O Hf O Hf O O O O O O O Hf Hf O Hf O O O O O O O O O O O Hf O Hf O O O Hf Hf O Hf O Hf O O O O Hf O O O O O Hf Hf Hf O Hf O Hf O O O O O Hf Hf O Hf Hf Hf O Hf O Hf O Pr O O O O Zr Zr O O Pr Zr Zr O O O O O O O Zr O Zr O", "tags": "10011010111001110001011000111001110010000001100101111000100010110011111012112111111111122212211122222221211122212221212122211111222121122221112211111111111111111111111", "positions_angstrom": [[4.982, 1.052, 11.996], [8.084, 5.656, 6.536], [2.458, 1.23, 7.732], [2.316, 2.607, 13.863], [4.155, 5.99, 9.806], [4.621, 7.228, 5.441], [2.308, 2.901, 9.847], [8.967, 0.831, 7.12], [3.546, 9.714, 13.213], [5.234, 8.201, 10.283], [1.371, 2.099, 10.919], [7.81, 8.662, 6.737], [7.625, 8.585, 8.37], [8.417, 7.259, 10.493], [4.088, 7.212, 10.834], [6.379, 9.041, 9.438], [8.011, 5.58, 8.164], [2.859, 3.557, 5.703], [8.404, 7.239, 6.209], [8.441, 8.725, 11.256], [5.014, 1.647, 7.179], [9.216, 1.203, 13.8], [7.504, 1.786, 11.724], [6.356, 9.006, 6.105], [0.539, 3.223, 7.9], [4.599, 8.04, 7.904], [5.965, 2.192, 11.287], [9.027, 4.808, 10.437], [4.737, 6.293, 15.01], [5.016, 5.669, 5.855], [3.93, 6.607, 8.33], [8.919, 3.681, 12.892], [1.286, 7.422, 9.177], [10.416, 2.758, 10.968], [9.648, 1.973, 6.171], [4.716, 5.544, 7.433], [1.217, 0.605, 10.352], [10.43, 6.488, 8.888], [6.643, 5.344, 5.771], [5.637, 10.237, 8.694], [2.336, 6.854, 8.088], [2.965, 3.714, 7.314], [6.07, 1.26, 8.326], [4.173, 7.102, 12.407], [4.456, 0.55, 13.442], [10.417, 3.417, 6.382], [4.815, 8.59, 6.375], [8.173, 2.236, 13.131], [9.85, 0.458, 8.415], [9.694, 9.57, 10.726], [8.209, 8.649, 12.86], [2.737, 4.18, 13.888], [2.353, 7.588, 10.643], [3.967, 4.629, 5.108], [7.546, 1.38, 7.678], [0.984, 8.976, 8.98], [8.349, 6.145, 14.98], [3.644, 0.997, 6.59], [3.87, 9.921, 6.16], [9.304, 4.615, 6.151], [2.021, 2.062, 12.372], [1.226, 3.705, 5.399], [8.924, 6.079, 9.468], [9.852, 4.121, 11.636], [8.76, 9.914, 6.332], [3.258, 1.998, 5.343], [0.126, 10.197, 9.596], [5.517, 3.632, 11.761], [5.911, 2.112, 9.663], [7.187, 9.582, 10.71], [0.543, 9.906, 15.268], [2.073, 2.758, 8.267], [0.989, 2.589, 14.819], [3.061, 9.318, 21.603], [10.073, 1.172, 15.661], [10.084, 8.076, 17.75], [1.308, 8.204, 21.889], [1.283, 8.04, 19.772], [3.028, 2.964, 17.919], [9.749, 5.008, 18.444], [1.276, 0.222, 19.621], [9.83, 6.584, 14.349], [4.804, 2.701, 19.756], [7.136, 5.973, 13.947], [3.046, 1.408, 19.277], [3.176, 6.59, 19.324], [4.742, 8.01, 19.649], [10.059, 0.291, 22.992], [8.308, 4.389, 23.418], [4.807, 4.388, 23.425], [2.956, 10.532, 17.715], [8.31, 1.583, 23.366], [1.311, 9.643, 23.415], [8.232, 10.542, 19.187], [6.533, 2.594, 17.906], [3.674, 5.549, 17.538], [10.058, 9.318, 21.602], [8.308, 9.64, 23.417], [4.808, 6.831, 23.368], [3.06, 5.538, 22.994], [10.056, 1.541, 21.407], [3.061, 0.288, 22.994], [1.306, 6.832, 23.36], [10.199, 10.661, 17.612], [1.305, 1.584, 23.364], [10.061, 1.424, 19.26], [1.282, 4.071, 17.969], [-0.135, 2.666, 17.522], [6.559, 0.289, 22.994], [3.061, 4.069, 21.603], [8.307, 2.953, 21.892], [8.405, 2.664, 19.661], [6.555, 4.069, 21.604], [3.06, 1.542, 21.412], [4.809, 9.639, 23.421], [4.706, 9.301, 17.855], [6.553, 6.792, 21.412], [6.516, 8.127, 17.858], [6.556, 9.32, 21.602], [1.224, 2.74, 19.747], [10.058, 6.791, 21.407], [8.307, 8.204, 21.891], [6.557, 5.538, 22.996], [1.264, 9.397, 18.133], [4.823, 5.422, 19.677], [10.177, 6.736, 19.294], [2.776, 7.943, 17.78], [6.449, 6.707, 19.286], [1.312, 4.39, 23.417], [3.06, 6.792, 21.41], [4.812, 1.582, 23.37], [4.391, 8.584, 15.988], [8.31, 6.83, 23.361], [6.368, 1.673, 15.872], [4.929, 3.968, 18.085], [10.06, 4.067, 21.602], [4.809, 8.202, 21.893], [1.31, 2.953, 21.89], [10.06, 5.538, 22.991], [1.488, 5.516, 19.351], [6.552, 1.198, 19.317], [8.316, 7.527, 19.726], [4.808, 2.951, 21.894], [6.557, 1.544, 21.41], [5.946, 8.129, 14.25], [8.305, 2.097, 16.302], [1.377, 5.244, 16.3], [4.786, 0.197, 19.465], [6.825, 5.131, 18.099], [3.222, 6.819, 16.017], [8.354, 3.78, 17.574], [0.523, 4.993, 12.312], [6.247, 0.114, 17.332], [5.3, 4.372, 13.866], [8.275, 9.223, 17.521], [0.891, 5.139, 14.326], [0.42, 8.672, 12.829], [8.67, 4.841, 15.863], [5.654, 0.178, 14.48], [5.207, 3.311, 16.048], [8.07, 7.63, 15.664], [2.01, 6.921, 14.295], [3.623, 1.718, 14.256], [9.625, 8.747, 14.396], [8.502, 10.043, 15.723], [2.258, 8.254, 12.795], [6.917, 2.566, 14.118]]}, "notes_on_the_results": {"known_limit": "Where our DFT code holds a lanthanide's 4f shell in the core, it uses pslibrary's PAW files with an added f projector. That projector was set by agreement with VASP, so a repeat in VASP isn't wholly independent. "}, "run_times": ["melt and quench of 2 cells with the learned potential PET-MAD, 64 runs (167 atoms): 2,138 to 7,939 s each on 4 vCPUs (AMD EPYC, Intel Xeon).", "r²SCAN relaxation in our DFT code, 128 runs (167 atoms): 136 to 1,283 s each on 16 vCPUs (AMD EPYC, Intel Xeon).", "HSE06 single point in our DFT code, 4 runs (167 atoms): 531 to 1,352 s each on 16 vCPUs (AMD EPYC, Intel Xeon)."]}